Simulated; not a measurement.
{"formula": "LaNiCu", "space_group": "P-6m2", "property": "relaxed structure and formation energy", "method": {"name": "r²SCAN", "program": "dft", "known_error": "On alloys and other crystals with few anions or none in our tests, it missed measured formation enthalpies by 0.05 eV per atom and volumes by 1.5% on average. Its competing phases and elements may have used any of our builds. Put on one zero, their energies agreed within 0.13 meV per atom in nine of ten, but about one magnetic run in fifty ended in another state."}, "notes": ["A learned potential took the relaxation's first steps, and DFT finished it. No distortion of lower symmetry was looked for, except any that an order of spins or orbitals brings, so the crystal may be unstable against one.", "The hull is built from a list of measured and predicted phases of these elements, in the same method. Most of those were relaxed by a learned potential and then loosely by DFT, which in a few left the potential's cell as it was.", "In our tests the cohesive energies of 22 transition metals missed by 0.4 eV per atom on average, and a compound carries its elements' errors in proportion.", "The states at the Fermi level are averaged over about 0.1 eV.", "The formation energy is relative to double hcp La, ferromagnetic fcc Ni and fcc Cu."], "structure": {"cell": {"a": 4.175, "c": 3.94}, "sites": [["La", "1a", 0, 0, 0], ["Ni", "1d", "1/3", "2/3", 0.5], ["Cu", "1f", "2/3", "1/3", 0.5]], "relaxed_in": "r²SCAN", "before_relaxation": {"source": "a calculated one from the Alexandria database", "space_group": "P-6m2", "cell": {"a": 4.229, "c": 3.889}, "sites": [["La", "1a", 0, 0, 0], ["Ni", "1d", "1/3", "2/3", 0.5], ["Cu", "1f", "2/3", "1/3", 0.5]]}}, "values": {"formation_energy_eV_per_atom": -0.217, "energy_above_hull_meV_per_atom": 18, "cohesive_energy_eV_per_atom": 4.38, "band_gap_eV": 0.0, "states_at_fermi_level_per_eV_per_atom": 0.65, "unenhanced_sommerfeld_coefficient_mJ_per_K2_per_mol_of_atoms": 1.52, "density_g_per_cm3": 7.29, "volume_Å3_per_atom": 19.83, "magnetic_order": "none", "dimensions_of_bonding": 3, "is_polar": false, "nearest_neighbours_Å": {"Ni–Cu": 2.41, "La–Cu": 3.11}, "neighbours": {"La": "6 Cu at 3.11 Å, 6 Ni at 3.11 Å and 2 La at 3.94 Å", "Ni": "3 Cu at 2.41 Å and 6 La at 3.11 Å", "Cu": "3 Ni at 2.41 Å and 6 La at 3.11 Å"}, "shortest_distances_of_other_pairs_Å": {"Ni–Ni": 3.94, "Cu–Cu": 3.94}, "lowest_mixture_of_other_formulas": [{"formula": "LaCu2", "space_group": "P6/mmm", "share_of_atoms": 0.5, "formation_energy_eV_per_atom": -0.195, "structure_is_from": "the Materials Project"}, {"formula": "La7Ni16", "space_group": "I-42m", "share_of_atoms": 0.426, "formation_energy_eV_per_atom": -0.278, "structure_is_from": "the Materials Project"}, {"formula": "LaNi", "space_group": "Cmcm", "share_of_atoms": 0.074, "formation_energy_eV_per_atom": -0.264, "structure_is_from": "the Materials Project"}], "energy_above_that_mixture_meV_per_atom": 18}, "notes_on_the_results": {"notes": ["Another structure of this formula, one built by analogy with a form of ThNiCu, in space group Pmma, lies 11 meV per atom below the crystal. That structure has a formation energy of −0.229 eV per atom and 19.8 Å³ per atom, and is listed with 6 atoms in its primitive cell. On its own mesh of k-points, that structure's gap is zero in r²SCAN.", "The relaxed crystal is itself among the listed phases, one from Alexandria.", "No lower state came from starting with parallel or opposed spins."]}, "run_times": {"relaxation_and_ground_state": ["The learned potential PET-OMat, first guess at the structure, which DFT may not use (3 atoms): 9 s on 4 vCPUs (Intel Xeon).", "r²SCAN single point, 11 runs: from 5 s (3 atoms, 9×9×9 k-mesh, light settings) to 32 s (6 atoms, 450 k-points, spin-polarised, light settings) on 4 vCPUs (Intel Xeon), summing to 2.2 min.", "r²SCAN relaxation (3 atoms, 810 k-points, 4 steps): 8 s on 4 vCPUs (Intel Xeon).", "r²SCAN relaxation (3 atoms, 4,352 k-points, 5 steps): 15 s on 16 vCPUs (Intel Xeon).", "r²SCAN single point with band energies (3 atoms, 10×10×10 k-mesh, bands at 288 k-points): 12 s on 4 vCPUs (Intel Xeon).", "Together these used 15 vCPU-minutes."]}}